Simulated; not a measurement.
{"material": "HfO2, as a (101) film at +1% biaxial strain", "series": ["HfO2, in a cell of 32 formula units, as a film at +1% strain: the film's plane changes", "Fluorite oxides, in a cell of 32 formula units, as a (101) film at +1% strain: the host changes", "HfO2, in a cell of 32 formula units, as a (101) film: the strain changes"], "method": "Plane-wave PAW DFT in our DFT code, with static nuclei, in a neutral periodic cell of 32 formula units, Hf32O64. Structures were searched with the learned potential PET-MAD, which also proposed the steps, and relaxed on r²SCAN+rVV10's forces at the k-point (¼, ¼, ¼). Values in r²SCAN, PBEsol and LDA are each relaxed again in that functional, on its own lattice, and HSE06's are single points on the r²SCAN+rVV10 structures. Energies, gaps and charges are taken on four k-points that include Γ, after a search for lower electronic states, which also tries spin in the main method, and in the others if the gap is narrow. A gap is between the last filled and the first empty level there, a defect's included. The smooth cutoff is centred at 570 eV, or 510 eV in HSE06. The film is a bulk cell with no surfaces, whose plane is held at this strain from the same composition's stress-free polar phase (positive is tensile). It can stretch and shear out of that plane. The polar phase's long axis is a, its polar and spacer layers alternate along b, and its polar axis is c. Space groups are those of the pure oxides. The starting state was tested for a plateau by relaxing its atoms further, towards 0.001 eV/Å, and then its cell if they moved, and any fall of over 0.5 meV per formula unit was kept. The reversed states and any minimum on a route weren't tested so. Coordinations are Hoppe's effective ones, with their weighted bond lengths. Uniform reversal is a climbing elastic band on which the rows of anions along c are held in step, as is the ions' net shift along a and b. The atoms are otherwise free. A barrier is its top over the starting state. That top wasn't tested for a second unstable direction, so a lower way may lie beside it. The polarisation is half the charge that a reversal moves along c, by Berry phases. Those phases, and the images' and the reversed state's energies, are at (¼, ¼, ¼). The steepest slope is the field along c at which the band's own path would run downhill throughout. Nothing is relaxed in a field, so it only estimates the intrinsic coercive field. Real films switch by nuclei and moving walls, at lower fields. The free path holds no atoms, and its barrier depends on the cell's size. It was searched with PET-MAD, on which its way between the saddles rests. The other methods have only the saddle that is highest in the main one.", "known_errors": ["The checks against measurements give mean differences, for r²SCAN+rVV10 unless another method is named. Our marks were set beforehand. A value's is in brackets, and changes between compositions or stresses have to be within 50% of their size, with 80% going the right way.", "The polarisation by the tetragonal route, against spontaneous ones inferred from Y-doped HfO2 films: 12% off on 3 values (mark 20%). This met our marks.", "That polarisation, against √3 times the remanent one of (111) HfO2 films with Ce, Y or Zr: 2.1 times as large on 5 values (mark 20%); the changes are 46% off; 2 of 2 go the right way. This missed our marks. A remanent value counts only the part of a film that is polar and switches.", "The steepest slope of a uniform reversal's energy against its polarisation, on the route where it's least, against the coercive fields along c of (111) HfO2 films with Ce, Y or Zr: 7.7 times as large on 5 values (mark 50%). This missed our marks. Films switch by nuclei and moving walls.", "Barriers have no measured values. Other dopants weren't checked, nor the effects of vacancies or strain.", "VASP's r²SCAN+rVV10 differs by 4% on 22 barriers (of 74 meV per formula unit on average).", "In undoped crystals, on 24 barriers (of 106 meV per formula unit on average), the differences from the RPA are 5% for r²SCAN+rVV10, 7% for r²SCAN, 5% for PBEsol, 9% for LDA and 12% for HSE06.", "The free path is searched twice, the second time harder, and the lower sound one is kept. ", "Our DFT code warns that the Berry phases' mesh is coarse, but 2×2×4 k-points changed 15 polarisations by 0.3% at most.", "Another quasi-random arrangement of the dopants changed 48 uniform barriers by 11% on average, and 37 meV per formula unit at most."], "starting_state": {"r²SCAN+rVV10": {"a_b_c_A": [5.235, 5.069, 5.048], "angles_deg": [90.0, 91.1, 90.0], "volume_per_cation_site_A3": 33.48, "by_element": {"Hf": {"coordination": 6.8, "bond_A": 2.138, "bader_charge_e": 2.73}, "O": {"coordination": 3.4, "bond_A": 2.137, "bader_charge_e": -1.37}}, "mean_anion_shifts_from_fluorite_A": {"tetragonal_along_a": 0.352, "polar_along_c": 0.278, "antipolar_along_c": 0.276}, "mean_stress_in_the_plane_GPa": 3.9}, "gap_eV": {"r²SCAN+rVV10": 4.93, "HSE06": 6.1}}, "uniform_reversal": {"by the tetragonal structure": {"motion": "The threefold oxygens go back through their fluorite sites, and the same layers end polar.", "barrier_meV_per_formula_unit": {"r²SCAN+rVV10": 79.3, "r²SCAN": 78.2, "PBEsol": 73.8, "LDA": 73.2, "HSE06": 77.5}, "polarisation_uC_per_cm2": {"r²SCAN+rVV10": 51.6, "r²SCAN": 49.7, "PBEsol": 52.1, "LDA": 54.6}, "steepest_slope_as_a_field_there_and_back_MV_per_cm": {"r²SCAN+rVV10": [18.7, 18.6], "r²SCAN": [18.4, 18.2], "PBEsol": [17.5, 17.3], "LDA": [18.6, 18.4]}, "reversed_state's_energy_meV_per_formula_unit": {"r²SCAN+rVV10": 0.0, "r²SCAN": 0.0, "PBEsol": 0.0, "LDA": 0.0}, "r²SCAN+rVV10": {"tetragonal_minimum": "yes", "polarisation_normal_to_the_film_uC_per_cm2": 36.8, "anions'_mean_travel_against_the_cations_A": 0.556, "effective_charge_of_an_anion_over_that_travel_e": -1.94, "images": {"charge_switched_uC_per_cm2": [0.0, 6.8, 13.2, 20.2, 28.0, 35.8, 51.8, 67.3, 75.4, 83.1, 90.0, 96.6, 103.2], "energy_meV_per_formula_unit": [0.0, 9.7, 32.8, 58.4, 75.3, 79.2, 76.0, 79.2, 75.3, 58.3, 32.7, 9.7, 0.0], "largest_force_left_eV_per_A": 0.03}}, "top": {"r²SCAN+rVV10": {"a_b_c_A": [5.199, 5.069, 5.052], "angles_deg": [90.0, 91.4, 90.0], "volume_per_cation_site_A3": 33.28, "by_element": {"Hf": {"coordination": 6.4, "bond_A": 2.129, "bader_charge_e": 2.74}, "O": {"coordination": 3.2, "bond_A": 2.129, "bader_charge_e": -1.37}}, "mean_anion_shifts_from_fluorite_A": {"tetragonal_along_a": 0.29, "polar_along_c": 0.078, "antipolar_along_c": 0.051}, "mean_stress_in_the_plane_GPa": 1.3}, "gap_eV": {"r²SCAN+rVV10": 5.24, "HSE06": 6.41}}}, "with the layers changing roles": {"motion": "The spacer layers turn polar as the polar ones turn into spacers. Halfway is the Pbcn structure, or the tetragonal one where the antipolar shift vanishes.", "barrier_meV_per_formula_unit": {"r²SCAN+rVV10": 81.1, "r²SCAN": 57.4, "PBEsol": 76.8, "HSE06": 46.1}, "HSE06_along_the_band": {"about": "The r²SCAN+rVV10 top is image 4, where the start is 0. HSE06 was run on each inner image whose r²SCAN+rVV10 energy over the start is positive and exceeds 80% of HSE06's at that top, and its highest counts as its top. Its own path wasn't relaxed.", "energy_by_image_meV_per_formula_unit": {"2": 31.0, "3": 46.1, "4": 43.0, "5": 32.5, "6": 27.0, "7": 32.8, "8": 43.0, "9": 46.1, "10": 31.1}}, "another_way": "In r²SCAN+rVV10 this band keeps an antipolar shift halfway, as the Pbcn structure does. A second band to the same state, begun by the tetragonal structure, has a barrier of 79.3 meV per formula unit.", "polarisation_uC_per_cm2": {"r²SCAN+rVV10": 51.6, "r²SCAN": 49.7, "PBEsol": 52.1, "LDA": 54.6}, "steepest_slope_as_a_field_there_and_back_MV_per_cm": {"r²SCAN+rVV10": [17.2, 17.2], "r²SCAN": [14.3, 14.1], "PBEsol": [17.1, 16.8], "LDA": [21.4, 21.4]}, "reversed_state's_energy_meV_per_formula_unit": {"r²SCAN+rVV10": 0.0, "r²SCAN": 0.0, "PBEsol": 0.0, "LDA": 0.0}, "antipolar_shift_near_halfway_A": {"r²SCAN+rVV10": 0.33, "r²SCAN": 0.35, "PBEsol": 0.33, "LDA": 0.3}, "r²SCAN+rVV10": {"polarisation_normal_to_the_film_uC_per_cm2": 36.8, "anions'_mean_travel_against_the_cations_A": 0.556, "effective_charge_of_an_anion_over_that_travel_e": -1.94, "images": {"charge_switched_uC_per_cm2": [0.0, 9.0, 18.4, 27.8, 36.5, 44.6, 51.9, 59.0, 66.8, 75.5, 84.8, 94.2, 103.2], "energy_meV_per_formula_unit": [0.0, 15.2, 48.3, 73.9, 81.2, 78.5, 76.6, 78.6, 81.2, 74.0, 48.5, 15.4, 0.0], "largest_force_left_eV_per_A": 0.03}}, "top": {"r²SCAN+rVV10": {"a_b_c_A": [5.464, 5.069, 5.105], "angles_deg": [90.0, 87.9, 90.0], "volume_per_cation_site_A3": 35.32, "by_element": {"Hf": {"coordination": 5.9, "bond_A": 2.097, "bader_charge_e": 2.74}, "O": {"coordination": 3.0, "bond_A": 2.098, "bader_charge_e": -1.37}}, "mean_anion_shifts_from_fluorite_A": {"tetragonal_along_a": 0.464, "polar_along_c": 0.091, "antipolar_along_c": 0.295}, "mean_stress_in_the_plane_GPa": 3.8}, "gap_eV": {"r²SCAN+rVV10": 5.42, "HSE06": 6.6}}}, "across the cation planes": {"motion": "The threefold oxygens go on through a plane of cations, by the Pbcm structure. That moves charge the opposite way to the other two routes.", "barrier_meV_per_formula_unit": {"r²SCAN+rVV10": 186.3, "r²SCAN": 199.6, "PBEsol": 187.7, "LDA": 185.7, "HSE06": 213.9}, "polarisation_uC_per_cm2": {"r²SCAN+rVV10": 69.2, "r²SCAN": 70.4, "PBEsol": 68.8, "LDA": 68.4}, "steepest_slope_as_a_field_there_and_back_MV_per_cm": {"r²SCAN+rVV10": [18.7, 18.7], "r²SCAN": [19.4, 19.4], "PBEsol": [19.0, 19.0], "LDA": [19.6, 19.6]}, "reversed_state's_energy_meV_per_formula_unit": {"r²SCAN+rVV10": 0.0, "r²SCAN": 0.0, "PBEsol": 0.0, "LDA": 0.0}, "r²SCAN+rVV10": {"polarisation_normal_to_the_film_uC_per_cm2": 49.3, "anions'_mean_travel_against_the_cations_A": 0.706, "effective_charge_of_an_anion_over_that_travel_e": -2.05, "images": {"charge_switched_uC_per_cm2": [0.0, 7.8, 19.1, 34.2, 51.3, 69.2, 87.1, 104.2, 119.3, 130.6, 138.4], "energy_meV_per_formula_unit": [0.0, 11.7, 49.7, 108.6, 163.6, 186.1, 163.5, 108.3, 49.4, 11.5, 0.0], "largest_force_left_eV_per_A": 0.03}}, "top": {"r²SCAN+rVV10": {"a_b_c_A": [5.264, 5.069, 4.948], "angles_deg": [90.0, 91.8, 90.0], "volume_per_cation_site_A3": 32.99, "by_element": {"Hf": {"coordination": 6.1, "bond_A": 2.123, "bader_charge_e": 2.72}, "O": {"coordination": 3.0, "bond_A": 2.11, "bader_charge_e": -1.36}}, "mean_anion_shifts_from_fluorite_A": {"tetragonal_along_a": 0.362, "polar_along_c": 0.618, "antipolar_along_c": 0.618}, "mean_stress_in_the_plane_GPa": 7.2}, "gap_eV": {"r²SCAN+rVV10": 4.83, "HSE06": 5.8}}}}, "easiest_uniform_route": {"r²SCAN+rVV10": "by the tetragonal structure or with the layers changing roles (within 2 meV)", "r²SCAN": "with the layers changing roles", "PBEsol": "by the tetragonal structure", "LDA": "by the tetragonal structure", "HSE06": "with the layers changing roles", "note": "r²SCAN+rVV10 counts the second band with the layers changing roles. The other methods have only the first bands."}, "lowest_free_path_found": {"search": "PET-MAD relaxed 14 paths, towards 3 reversed states. The one that was kept, by its r²SCAN+rVV10 top, began as the route across the cation planes, taken by single rows of oxygen. It has 8 high summits in PET-MAD, of which r²SCAN+rVV10 refined 1.", "barrier_meV_per_formula_unit": {"r²SCAN+rVV10": 66.0, "PBEsol": 64.1, "LDA": 64.2}, "PET-MAD": {"deepest_well_on_the_way_under_both_polar_states_meV_per_formula_unit": 9}, "r²SCAN+rVV10": {"barrier_eV_per_cell": 2.11, "barrier_over_the_lowest_uniform_one": 0.83, "rows_of_oxygen_at_the_top": {"under a fifth of the way": 0, "on their way": 3, "over four fifths of the way": 5}}, "top": {"r²SCAN+rVV10": {"a_b_c_A": [5.221, 5.069, 5.044], "angles_deg": [89.7, 91.3, 89.7], "volume_per_cation_site_A3": 33.36, "by_element": {"Hf": {"coordination": 6.7, "bond_A": 2.139, "bader_charge_e": 2.73}, "O": {"coordination": 3.4, "bond_A": 2.136, "bader_charge_e": -1.37}}, "mean_anion_shifts_from_fluorite_A": {"tetragonal_along_a": 0.31, "polar_along_c": 0.813, "antipolar_along_c": 0.813}, "mean_stress_in_the_plane_GPa": 5.2}, "gap_eV": {"r²SCAN+rVV10": 4.97, "HSE06": 6.12}}}, "changes": {"from": "HfO2, as a (101) film at 0% biaxial strain", "the barrier to uniform reversal by the tetragonal structure, in meV per formula unit": {"r²SCAN+rVV10": -8.2, "r²SCAN": -8.2, "PBEsol": -7.7, "LDA": -7.6, "HSE06": -5.7, "methods_agree_on_the_sign": "yes"}, "the barrier to uniform reversal with the layers changing roles, in meV per formula unit": {"r²SCAN+rVV10": 5.2, "r²SCAN": 2.9, "HSE06": 3.4, "methods_agree_on_the_sign": "yes"}, "the barrier to uniform reversal across the cation planes, in meV per formula unit": {"r²SCAN+rVV10": 13.1, "r²SCAN": 12.5, "PBEsol": 12.1, "LDA": 13.3, "HSE06": 12.8, "methods_agree_on_the_sign": "yes"}, "the barrier on the lowest free path found, in meV per formula unit": {"r²SCAN+rVV10": 4.8, "r²SCAN": 4.5, "PBEsol": 4.1, "LDA": 4.4, "HSE06": 4.1, "methods_agree_on_the_sign": "yes"}, "the polarisation that reverses by the tetragonal structure, in μC/cm²": {"r²SCAN+rVV10": -2.4, "r²SCAN": -2.4, "PBEsol": -2.3, "LDA": -2.2, "methods_agree_on_the_sign": "yes"}, "the polarisation that reverses across the cation planes, in μC/cm²": {"r²SCAN+rVV10": 1.1, "r²SCAN": 1.1, "PBEsol": 1.1, "LDA": 1.0, "methods_agree_on_the_sign": "yes"}}, "r²SCAN+rVV10_structure_at_the_top_by_the_tetragonal_structure": {"cell_A": [[10.399, -0.004, -0.084], [0.0, 10.138, 0.0], [-0.168, -0.004, 10.103]], "fractional_positions": {"Hf": "0.0039 0.0045 0.0126; 0.0039 0.0045 0.5126; 0.9961 0.2519 0.2640; 0.9961 0.2519 0.7640; 0.0039 0.5045 0.0126; 0.0039 0.5045 0.5126; 0.9961 0.7519 0.2640; 0.9961 0.7519 0.7640; 0.2460 0.9981 0.2639; 0.2460 0.9981 0.7639; 0.2539 0.2455 0.0126; 0.2539 0.2455 0.5125; 0.2460 0.4981 0.2639; 0.2461 0.4981 0.7639; 0.2539 0.7455 0.0126; 0.2539 0.7455 0.5125; 0.5039 0.0045 0.0126; 0.5039 0.0045 0.5126; 0.4961 0.2520 0.2640; 0.4960 0.2519 0.7640; 0.5039 0.5045 0.0126; 0.5039 0.5045 0.5126; 0.4961 0.7520 0.2640; 0.4960 0.7519 0.7640; 0.7460 0.9981 0.2639; 0.7460 0.9981 0.7639; 0.7539 0.2455 0.0125; 0.7539 0.2455 0.5126; 0.7460 0.4981 0.2639; 0.7460 0.4981 0.7639; 0.7539 0.7455 0.0125; 0.7539 0.7455 0.5126", "O": "0.1510 0.1302 0.1409; 0.1017 0.1298 0.3907; 0.1510 0.1303 0.6410; 0.1017 0.1299 0.8907; 0.0926 0.3840 0.1513; 0.1546 0.3820 0.4007; 0.0926 0.3841 0.6513; 0.1546 0.3821 0.9007; 0.1510 0.6302 0.1409; 0.1017 0.6298 0.3907; 0.1510 0.6303 0.6410; 0.1017 0.6299 0.8907; 0.0926 0.8840 0.1513; 0.1546 0.8820 0.4007; 0.0926 0.8841 0.6514; 0.1547 0.8821 0.9007; 0.4010 0.1199 0.1409; 0.3517 0.1201 0.3908; 0.4010 0.1198 0.6410; 0.3517 0.1202 0.8908; 0.3426 0.3660 0.1514; 0.4046 0.3679 0.4007; 0.3426 0.3659 0.6514; 0.4046 0.3679 0.9007; 0.4010 0.6199 0.1409; 0.3517 0.6201 0.3908; 0.4010 0.6198 0.6410; 0.3517 0.6202 0.8908; 0.3426 0.8660 0.1514; 0.4046 0.8679 0.4007; 0.3426 0.8659 0.6514; 0.4046 0.8679 0.9007; 0.6510 0.1303 0.1410; 0.6017 0.1299 0.3907; 0.6510 0.1302 0.6409; 0.6017 0.1298 0.8907; 0.5926 0.3841 0.1514; 0.6547 0.3821 0.4007; 0.5926 0.3840 0.6513; 0.6546 0.3821 0.9007; 0.6510 0.6303 0.1409; 0.6017 0.6299 0.3907; 0.6510 0.6302 0.6409; 0.6017 0.6298 0.8907; 0.5926 0.8841 0.1514; 0.6547 0.8821 0.4007; 0.5926 0.8840 0.6513; 0.6546 0.8821 0.9007; 0.9010 0.1197 0.1410; 0.8517 0.1201 0.3908; 0.9010 0.1198 0.6409; 0.8517 0.1200 0.8908; 0.8426 0.3659 0.1514; 0.9046 0.3679 0.4007; 0.8426 0.3660 0.6514; 0.9046 0.3678 0.9007; 0.9010 0.6197 0.1410; 0.8517 0.6201 0.3908; 0.9010 0.6198 0.6409; 0.8517 0.6200 0.8908; 0.8426 0.8659 0.1514; 0.9046 0.8679 0.4007; 0.8426 0.8660 0.6514; 0.9046 0.8678 0.9007"}}, "run_times": ["tighter r²SCAN+rVV10 relaxations of the phases in our DFT code, 7 runs (96 atoms): 50 to 197 s each on 8 vCPUs (AMD EPYC, Intel Xeon).", "one route's r²SCAN+rVV10 relaxations and elastic bands in our DFT code, with starts and steps from PET-MAD, 4 runs (96 atoms): 621 to 1,367 s each on 8 vCPUs (AMD EPYC, Intel Xeon).", "a search for paths with PET-MAD, and its r²SCAN+rVV10 saddles in our DFT code, 2 runs (96 atoms): 1,349 to 2,302 s each on 16 vCPUs (Intel Xeon).", "r²SCAN+rVV10 single points in our DFT code, with a search for lower electronic states and Bader charges (96 atoms): 3,617 s on 8 vCPUs (Intel Xeon).", "the phases, bands and saddle relaxed again in r²SCAN, in our DFT code, with steps from PET-MAD (96 atoms): 2,772 s on 8 vCPUs (AMD EPYC).", "tighter r²SCAN relaxations of the phases in our DFT code (96 atoms): 922 s on 8 vCPUs (Intel Xeon).", "r²SCAN single points in our DFT code, with a search for lower electronic states (96 atoms): 1,279 s on 8 vCPUs (AMD EPYC).", "the phases, bands and saddle relaxed again in PBEsol, in our DFT code, with steps from PET-MAD (96 atoms): 1,435 s on 8 vCPUs (AMD EPYC).", "tighter PBEsol relaxations of the phases in our DFT code (96 atoms): 313 s on 8 vCPUs (AMD EPYC).", "PBEsol single points in our DFT code, with a search for lower electronic states (96 atoms): 280 s on 8 vCPUs (AMD EPYC).", "the phases, bands and saddle relaxed again in LDA, in our DFT code, with steps from PET-MAD (96 atoms): 1,886 s on 8 vCPUs (AMD EPYC).", "tighter LDA relaxations of the phases in our DFT code (96 atoms): 243 s on 8 vCPUs (Intel Xeon).", "LDA single points in our DFT code, with a search for lower electronic states (96 atoms): 615 s on 8 vCPUs (Intel Xeon).", "HSE06 single points in our DFT code, with a search for lower electronic states, 2 runs (96 atoms): 83 to 94 s each on one H100.", "r²SCAN+rVV10 single points in our DFT code, with a search for lower electronic states and Berry phases (96 atoms): 1,902 s on 8 vCPUs (Intel Xeon).", "r²SCAN single points in our DFT code, with a search for lower electronic states and Berry phases (96 atoms): 1,970 s on 8 vCPUs (AMD EPYC).", "PBEsol single points in our DFT code, with a search for lower electronic states and Berry phases (96 atoms): 2,107 s on 8 vCPUs (Intel Xeon).", "LDA single points in our DFT code, with a search for lower electronic states and Berry phases (96 atoms): 807 s on 8 vCPUs (Intel Xeon).", "r²SCAN+rVV10 single points in our DFT code, with a search for lower electronic states (96 atoms): 523 s on 8 vCPUs (Intel Xeon)."]}